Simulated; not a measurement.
{"formula": "CuIn3Sb2Te2", "space_group": "P-4m2", "property": "a calculation that gave no result", "of": {"calculation": "an absorption spectrum with spin–orbit coupling", "settings": {"gap": "HSE06", "wavelength": 589, "thickness": 500}}, "method": {"name": "an absorption spectrum with spin–orbit coupling, for the crystal as relaxed in r²SCAN+rVV10", "program": "dft"}, "notes": ["The remaining notes are on the crystal's structure and ground state.", "The ground state's two gaps alone don't show whether spin–orbit coupling has inverted the bands.", "r²SCAN+rVV10 puts Cu's and Ag's filled d levels too high, so such a compound's gap is typically 0.6 to 1.1 eV too narrow, and can close.", "With spin–orbit coupling a gap in r²SCAN+rVV10 is usually too narrow, unless the bands are inverted, so it needn't be nearer the real one than the gap without."], "structure": {"cell": {"a": 4.519, "c": 12.635}, "sites": [["Cu", "1a", 0, 0, 0], ["In", "1d", 0, 0, 0.5], ["In", "2f", 0.5, 0.5, 0.2373], ["Sb", "2g", 0, 0.5, 0.3683], ["Te", "2g", 0, 0.5, 0.8983]], "relaxed_in": "r²SCAN+rVV10", "starting_structure": "a calculated one, made by putting other elements into a structure from the Materials Project or the Crystallography Open Database and relaxing it with the learned potential PET-OMat"}, "ground_state": {"method": "r²SCAN+rVV10", "program": "dft", "energy_above_hull_meV_per_atom": 13, "magnetic_order": "none"}, "notes_on_the_results": {"notes": ["With spin–orbit coupling r²SCAN's bands have no gap, against 0.15 eV without it, and a metal's spectrum with the coupling hasn't been set up here."]}, "run_times": {"this_calculation": ["r²SCAN single point, 2 runs (8 atoms): 7 s (32 k-points) and 12 s (144 k-points) on 4 vCPUs (AMD EPYC).", "r²SCAN single point with band energies, 3 runs (8 atoms, 100 k-points): from 10 s (bands at 3 k-points) to 26 s (bands at 69 k-points) on 4 vCPUs (AMD EPYC), summing to 46 s.", "r²SCAN+SOC single point with band energies (8 atoms, 72 k-points, with a search for the band edges): 4.1 min on 16 vCPUs (AMD EPYC).", "Together these used 70 vCPU-minutes."]}}